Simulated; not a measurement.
{"formula": "C26H20N2O2S4", "space_group": "P-1", "property": "orbital make-up of the electronic states", "method": {"name": "r²SCAN+rVV10, with Löwdin's projections of the states", "program": "our DFT code", "known_error": "In our tests on 61 crystals, our DFT code and VASP agreed within 0.05 eV on a centre and 1 point on a share nine times in ten, but another choice of orbitals often changes a share by 10 to 60% of itself, and typically moves a centre by 0.1 eV, or by 0.3 for an early metal's d and 0.7 for a metal's p."}, "notes": ["Our DFT code projects the states on free atoms' orbitals, made orthogonal by Löwdin's method, and our own script averages over energy, so counts and shares are approximate.", "A shell's centre is the mean energy of the middle 80% of its filled states, over all its element's atoms, and its marks are the means around their 10% and 90% points. Its count includes its share of the bonds, so a formally empty shell has one too.", "Energies are from the valence-band top, and states are counted down to −12 eV. A shell may have gaps between its marks, so its centre is a mean and needn't be a level. Weight in a distant band can pull a mark far out, and the centre too.", "The shares of the highest filled and the lowest empty state are means over any states that are degenerate with them. Those within 0.3 eV can differ, since a flatter band nearby can outweigh that state.", "The rest of the states lies in shells that aren't named, such as most elements' outer s, or in no orbital, as between the atoms."], "caution": "Some of these results are doubtful; see the notes after them.", "values": {"filled_shells": {"C 2p": {"electrons_per_atom": 2.7, "centre_eV": -5.39, "lower_mark_eV": -9.7, "upper_mark_eV": -1.8}, "H 1s": {"electrons_per_atom": 0.7, "centre_eV": -5.82, "lower_mark_eV": -9.8, "upper_mark_eV": -3.5}, "O 2p": {"electrons_per_atom": 4.6, "centre_eV": -4.58, "lower_mark_eV": -7.7, "upper_mark_eV": -2.0}, "N 2p": {"electrons_per_atom": 3.1, "centre_eV": -6.61, "lower_mark_eV": -11.6, "upper_mark_eV": -1.7}, "S 3p": {"electrons_per_atom": 4.0, "centre_eV": -3.15, "lower_mark_eV": -7.2, "upper_mark_eV": -0.8}}, "shares_within_0.3_eV_of_the_valence_band_top_percent": {"C 2p": 96, "S 3p": 2, "N 2p": 1, "the rest": 1}, "shares_within_0.3_eV_of_the_conduction_band_bottom_percent": {"C 2p": 48, "S 3p": 36, "O 2p": 10, "N 2p": 4, "the rest": 2}, "shares_of_the_highest_filled_state_percent": {"C 2p": 95, "S 3p": 3, "N 2p": 1, "the rest": 1}, "shares_of_the_lowest_empty_state_percent": {"C 2p": 49, "S 3p": 35, "O 2p": 9, "N 2p": 4, "the rest": 3}}, "structure": {"cell": {"a": 7.295, "b": 7.726, "c": 10.556, "alpha": 70.79, "beta": 77.54, "gamma": 91.35}, "sites": [["C", "2i", 0.0047, 0.4726, 0.0679], ["C", "2i", 0.0622, 0.8827, 0.2409], ["C", "2i", 0.0764, 0.3507, 0.3015], ["C", "2i", 0.0791, 0.9814, 0.9561], ["C", "2i", 0.0893, 0.0305, 0.8123], ["C", "2i", 0.1417, 0.5072, 0.8209], ["C", "2i", 0.2143, 0.847, 0.1565], ["C", "2i", 0.2104, 0.563, 0.5682], ["C", "2i", 0.2283, 0.8955, 0.0116], ["C", "2i", 0.2469, -0.0076, 0.7273], ["C", "2i", 0.3732, 0.7138, 0.5003], ["C", "2i", 0.3839, 0.8615, 0.9225], ["C", "2i", 0.3924, 0.9089, 0.7825], ["H", "2i", 0.0521, 0.847, 0.3508], ["H", "2i", 0.1157, 0.5723, 0.5001], ["H", "2i", 0.2543, 0.0318, 0.6176], ["H", "2i", 0.2597, 0.4263, 0.5937], ["H", "2i", 0.3215, 0.8496, 0.4742], ["H", "2i", 0.3297, 0.7827, 0.1975], ["H", "2i", 0.4506, 0.698, 0.4046], ["H", "2i", 0.4709, 0.7063, 0.5664], ["H", "2i", 0.4985, 0.7974, 0.9643], ["H", "2i", 0.5143, 0.88, 0.7159], ["O", "2i", 0.1399, 0.2812, 0.4016], ["N", "2i", 0.0944, 0.5744, 0.6964], ["S", "2i", 0.1932, 0.3712, 0.1296], ["S", "2i", 0.3399, 0.4154, 0.8401]], "relaxed_in": "r²SCAN+rVV10", "starting_structure": "a measured one from the Crystallography Open Database"}, "ground_state": {"method": "r²SCAN+rVV10", "program": "our DFT code", "energy_above_hull_meV_per_atom": 166, "magnetic_order": "none"}, "notes_on_the_results": {"notes": ["What a shell has below the lowest energy that is counted, as in the 2s bands of N, O and F, is left out, so its count can be short. That limit may run through a band here, so the marks and centres of N 2p may depend on it.", "The remaining notes are on the crystal's structure and ground state.", "Its volume ends 7% smaller than in the measured structure from which it began. The calculation leaves out thermal and zero-point expansion.", "In our tests on crystals of molecules, so narrow a gap in r²SCAN+rVV10 was typically 25 to 40% narrower than HSE06's, which may itself be too narrow."]}, "run_times": {"this_property": ["Our DFT code, r²SCAN+rVV10 single point with density of states (54 atoms, 48 k-points, 384-point k-mesh for the density of states): 2.3 min on 16 vCPUs (AMD EPYC)."]}}